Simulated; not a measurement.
{"title": "A matched pair for the selective deposition of Ru: RuO₄, with MeSH as the inhibitor, on TiN(100) and on Si₃N₄", "precursor": "RuO₄ [ruthenium tetroxide]", "inhibitor": "MeSH [methanethiol]", "co-reactant": "H₂ [hydrogen]", "series": ["Selective deposition: RuO₄ [ruthenium tetroxide], after each inhibitor, on two surfaces. The first is bare TiN(100), and the second is amorphous Si₃N₄ with 4.3 NH₂ and 4.3 NH per nm²"], "method": "Plane-wave PAW DFT, on periodic slabs. Learned potentials quenched any glass and proposed the poses and paths, and r²SCAN+rVV10 refined the lowest, so it gives the structures, bond lengths and charges. The other functionals' energies are single points on those structures, with hybrids only where the slab has a gap. A lower pose or path may exist, and only a few sorts of first reaction were searched. On a layer those were up to three sorts at what is left of the surface, and one attack on the inhibitor.", "known_errors": "Such calculations failed our test of whether they predict a measured selectivity. A kinetic rule, which we fixed beforehand, turned their energies into a call of growth on one surface, on the other, or with no selectivity. It was right for 22 of 50 published cases (44%), where always saying “no selectivity” is right for 25. Of the 25 selective cases it got 6 and had 3 backwards, and it called 9 of the other 25 selective. Where all the functionals agreed it was right for 19 of 38. On 24 further cases it got 11, as does that same guess. This tests the slabs, the energies and that rule together, and says nothing of any one energy's accuracy. The simpler comparisons of rates that are given here weren't tested themselves, and neither they nor the methods' agreement should be read as a forecast of whether or where a film grows. Each surface is one small, ideal patch, which is taken to stay as it is. A rate is that of the most reactive site that was found, however scarce, so a face with few such sites can seem as reactive as one with many. Steps, grain boundaries, dirt, later reactions, the precursor's decomposition in the gas and the growth of nuclei are left out, so a ratio of first steps' rates isn't a film's selectivity. This method's transition states missed our check against measurements: r²SCAN+rVV10 put 18 of 19, mostly of small molecules on silicon and metals, lower against the gas than experiments do, and was off by 0.38 eV on average (76% of their mean size, or 3.7 decades in a rate at 250 °C), and rev-vdW-DF2 by 0.30 eV (59%). A second check judged r²SCAN+rVV10's mean errors by pass marks that we fixed beforehand. Its measurements are mostly of small molecules, and its desorptions mostly of weakly bound ones, near 200 K. The 55 free-energy barriers to desorption from metals were 22% off, mostly too high, which passes, but is no better than guessing one value for all (rev-vdW-DF2 was 30% off, mostly too low, and misses). Without Au and Ag r²SCAN+rVV10's error is 32%, which would miss. The 31 on bare oxides and graphite were 18% off, which passes (rev-vdW-DF2 was 29% off, and misses). The 20 prefactors of desorption were 1.5 decades off, mostly too high, which only just passes, but is no better than guessing one value for all. The 16 free-energy barriers to a first reaction on metals were 26% off, mostly too low, which misses (rev-vdW-DF2 was 26% off, mostly too low, and misses). The 14 free-energy barriers to a layer's decomposition on metals were 51% off, mostly too high, which misses, and is no better than guessing one value for all (rev-vdW-DF2 was 50% off, and misses). The worst was four times too high, in a perfect layer that left its fragments no free site, and 3 more layers gave no value. The 10 chances that a precursor reacts at a collision were 4.2 decades off, too high in 8, which misses, and is no better than guessing one value for all (rev-vdW-DF2 was 4.0 decades off, too high in 8, and misses). About half of those references are our estimates from the dose that saturates a face, whereas the calculation is for its best site. The 12 chances that H₂ or CH₄ reacts at a collision with a metal were 1.6 decades off, too high in 12, which passes (rev-vdW-DF2 was 1.0 decades off, too high in 10, and passes). The 43 full layers' densities were 27% off, which misses. On metals the outcome was right for 42 of 43 molecules that react on heating, and 18 of 27 that leave whole, which misses. Another 5 of its slowest cases hadn't ended. No rate was checked for a precursor of Mo, Ru or Hf, on a native oxide, or for any precursor on a layer. The Si₃N₄ slab isn't in its lowest form. The values here count from the slab as it was prepared, unless they say otherwise.", "definitions": "Energies are electronic ones, in eV, with no zero-point term. A binding energy, a top and a reaction energy count from the surface and the molecule apart, and are negative where they lie lower. A reaction's top is its highest saddle, or what stands in for one, and its products may lie higher still. Its barrier is that top above the whole molecule's bound state, as it's given. No barrier was searched between that state and the gas or a path's start, so the desorption barrier is taken as the binding's size. A reaction's values are those of the site where its path was followed, and its product may lie lower at another. A table of the fastest reaction's rates takes each method's own fastest at each temperature. But on a layer each reaction's way in from the gas was followed too, and gives the top where it's the harder step. A layer's loss counts from the intact layer, with any co-reactant apart. It's that of one of the better-held molecules, so a weaker one may go sooner, and the last ones later. A method that has no value for it is given r²SCAN+rVV10's in the fates. Those and the uptakes are a freshly dosed layer's, before any co-reactant. A star marks what is bound to the surface, and ·H a molecule or ligand that has taken up a hydrogen.", "rates": {"about": "Rates are by transition-state theory, from each named method's energies on r²SCAN+rVV10's structures, with a value for each temperature. The spread is the range of the methods' logarithms. rev-vdW-DF2 and optB88-vdW are close kin, so their agreement shows little. Gases are ideal, with their translation, rigid rotation, symmetry number and spin. Calculated vibrations are r²SCAN+rVV10's harmonic ones, of the whole molecule and of the surface's light atoms that it engages. A small imaginary one counts as real, and any under 50 cm⁻¹ is raised to that. Vibrations from the clean face are r²SCAN+rVV10's harmonic ones for the same sort of state without the inhibitor, so they leave out any entropy that crowding takes. Estimated vibrations come from a rule of ours, which turns a gas's rigid motions into soft vibrations and is fitted to calculated ones, so their prefactors are only typical ones. On 919 calculated states, most of them outside that fit, it misses the free energy's thermal part by 12% on average (about 13-fold in a rate at 280 °C), and by far more with bulky ligands, so it's shifted to match a like calculated state where there is one. Every site is taken to cover 0.2 nm², to match the calculated one, to ignore its neighbours and to trap each molecule that strikes it while it's empty. Desorption follows from that by detailed balance. “At once” marks a constant over kT/h, about 10¹³ s⁻¹, where this theory fails and no spread is given. A reaction's rate is how fast an unreacted site is converted for good, if that were its only reaction. A product can fall back until its by-product leaves, or until a further step uses it up, which is assumed to take a second. Only the time that a site spends unreacted is counted, so a rate can exceed that step's. A reaction with no barrier, whose product lies below the bound molecule, is taken straight from the gas, with no wait as that molecule, so its rate is an upper limit. A layer's group that leaves as a molecule counts as lost only once it's in the gas. An H atom that splits off an arriving molecule on a metal is assumed not to return. The rate includes the wait for a molecule, so it can't exceed the collisions, and methods that all reach that limit may still differ on the barrier. Tunnelling, other conformers and a weakly bound molecule's free gliding are left out, so the spread isn't the whole error. These are single steps on an ideal face, and not rates of growth.", "celsius": [150, 250, 350], "pressures_Pa": {"precursor": 10, "inhibitor": 100, "co-reactant": 100}}, "surfaces": {"TiN(100)": {"is": "bare TiN(100)", "work_function_eV": {"r²SCAN+rVV10": 2.79}}, "Si₃N₄": {"is": "amorphous Si₃N₄ with 4.3 NH₂ and 4.3 NH per nm²", "note": "This is one patch of 1.2 nm² of one glass, whose sites differ from each other and from other patches'. Its top has tetrahedra that share an edge, which may be unusually reactive.", "slab's_band_edges_from_the_vacuum_eV": {"r²SCAN+rVV10": {"highest_filled": -4.53, "lowest_empty": -0.76}, "HSE06-D3(BJ)": {"highest_filled": -5.15, "lowest_empty": -0.75}}}}, "precursor_on_the_clean_surfaces": {"TiN(100)": {"cell": "1.16 nm², 104 atoms before the gas, 3×3 k-points and 540 eV", "doubts": ["Some of these results are doubtful; see the notes after them."], "whole_molecule": {"held_by": "4 bonds between its O and the face's Ti and 1 bond between its Ru and the face's N", "shortest_distances_Å": {"its O to the face's Ti": 1.73, "its Ru to the face's N": 1.98}, "its_most_stretched_bond": "Ru–O, by 22%", "bader_charge_of_the_bound_molecule_e": -2.63, "binding_energy_eV": {"r²SCAN+rVV10": -8.75, "rev-vdW-DF2": -7.29, "optB88-vdW": -7.72, "spread": "1.46 eV (17%)"}, "vibrations": "calculated", "desorption": {"log10_rate_constant_per_second": {"r²SCAN+rVV10": [-85.8, -66.1, -52.7], "rev-vdW-DF2": [-68.4, -51.9, -40.8], "optB88-vdW": [-73.5, -56.1, -44.3], "spread": [17.4, 14.2, 11.9]}}}, "fastest_reaction_by_r²SCAN+rVV10_at_250_C": {"equation": "RuO₄ → RuO₂* + O* + O*, in which further bonds part too", "doubts": ["Some of these results are doubtful; see the notes after them."], "sort": "scission of its Ru–O bond", "lengths_at_its_top_Å": {"Ru–O, parting": 2.93}, "bader_charge_of_the_gas's_atoms_at_its_end_e": -3.13, "vibrations": "calculated", "notes_on_the_results": {"doubts": ["By r²SCAN+rVV10 at 250 °C its product mostly falls back, so its rate rests on the assumed further step, and would be higher if that is quicker.", "One of its bonds parts where no saddle was located, so its saddle is that of another stage.", "Bonds other than its own changed too, and the energies include that."]}}, "notes_on_the_results": {"doubts": ["The bound molecule has a bond far longer than in the gas (Ru–O, by 22%), so it's only loosely called whole."]}}, "Si₃N₄": {"cell": "1.16 nm², 105 atoms before the gas, 1×1 k-points and 540 eV", "doubts": ["Some of these results are doubtful; see the notes after them."], "whole_molecule": {"held_by": "2 bonds between its O and the face's Si and 2 bonds between its Ru and the face's N", "shortest_distances_Å": {"its O to the face's Si": 1.71, "its Ru to the face's N": 2.25}, "its_most_stretched_bond": "Ru–O, by 12%", "bader_charge_of_the_bound_molecule_e": -1.37, "binding_energy_eV": {"r²SCAN+rVV10": -1.02, "rev-vdW-DF2": -0.7, "optB88-vdW": -0.89, "HSE06-D3(BJ)": -0.78, "spread": "0.32 eV (31%)"}, "vibrations": "calculated", "desorption": {"log10_rate_constant_per_second": {"r²SCAN+rVV10": [6.9, 9.0, 10.4], "rev-vdW-DF2": [10.8, 12.2, 13.1], "optB88-vdW": [10.3, 11.5], "HSE06-D3(BJ)": [9.8, 11.4, 12.4]}}}, "fastest_reaction_by_r²SCAN+rVV10_at_250_C": {"equation": "RuO₄ → RuO₄*, with new covalent bonds", "doubts": ["Some of these results are doubtful; see the notes after them."], "sort": "a reaction in which the face's Si–N bond parts", "lengths_at_its_top_Å": {"Si–N, parting": 2.58, "O–N, forming": 2.94, "O–Si, forming": 3.66}, "bader_charge_of_the_gas's_atoms_at_its_end_e": -1.26, "reaction_energy_eV": {"r²SCAN+rVV10": -1.44, "rev-vdW-DF2": -0.91, "optB88-vdW": -1.12, "HSE06-D3(BJ)": -1.99, "spread": "1.08 eV (75%)"}, "vibrations": "calculated and estimated", "notes_on_the_results": {"doubts": ["Its top has no imaginary vibration among the atoms that were moved, so it's very flat, or needs more of the face to move.", "Its reaction energy is that of a lower form of the product, to which no way was calculated."]}}, "other_reactions": [{"equation": "N–H* + RuO₄ → N–RuO₃(OH)*", "doubts": ["Some of these results are doubtful; see the notes after them."], "r²SCAN+rVV10": {"reaction_energy_eV": -0.33}, "notes_on_the_results": {"doubts": ["At 250 °C its product mostly falls back.", "The total spin changes on its way, and that crossing wasn't calculated.", "A path with a saddle 0.94 eV lower was passed over, for its poorer product or its other stages."]}}], "notes_on_the_results": {"doubts": ["In r²SCAN+rVV10 both the bound molecule and the face have gained spin, so an electron has probably moved between them, and the binding includes that.", "D3's coefficients for Ru switch near these structures, by a step of about 0.11 eV for each such atom, so HSE06-D3(BJ)'s values are less sure.", "The program warned of the electronic state or energy of the bound molecule (changed order)."]}}}, "inhibitor_on_the_clean_surfaces": {"TiN(100)": {"cell": "1.16 nm², 104 atoms before the gas, 3×3 k-points and 510 eV", "whole_molecule": {"held_by": "1 bond between its S and the face's Ti", "shortest_distances_Å": {"its S to the face's Ti": 2.66}, "bader_charge_of_the_bound_molecule_e": -0.01, "binding_energy_eV": {"r²SCAN+rVV10": -0.8, "rev-vdW-DF2": -0.72, "optB88-vdW": -0.78, "spread": "0.08 eV (10%)"}, "vibrations": "calculated", "desorption": {"log10_prefactor_per_second_at_250_C": 16.1, "log10_rate_constant_per_second": {"r²SCAN+rVV10": [7.8, 9.4, 10.4], "rev-vdW-DF2": [8.8, 10.2, 11.1], "optB88-vdW": [8.0, 9.6, 10.6], "spread": [1.0, 0.8, 0.7]}}}, "fastest_reaction_by_r²SCAN+rVV10_at_250_C": {"equation": "MeSH → SMe* + H*, by S–H scission, with the H going to the face's N", "doubts": ["Some of these results are doubtful; see the notes after them."], "sort": "scission of its S–H bond at the face's N", "lengths_at_its_top_Å": {"S–H, parting": 1.54, "H–N, forming": 1.44}, "bader_charge_of_the_gas's_atoms_at_its_end_e": -0.24, "vibrations": "calculated and estimated", "log10_prefactor_per_second_at_250_C": 12.5, "notes_on_the_results": {"doubts": ["By r²SCAN+rVV10 at 250 °C its H could return within a second, so its rate holds only if that H is carried off."]}}, "other_reactions": [{"equation": "MeSH → SMe* + H*, by S–H scission, on the face's metal atoms"}, {"equation": "MeSH → CH₃S* + H*, by C–H scission, with the H going to the face's N", "notes_on_the_results": {"doubts": ["At 250 °C its product mostly falls back."]}}]}, "Si₃N₄": {"cell": "1.16 nm², 105 atoms before the gas, 1×1 k-points and 510 eV", "whole_molecule": {"held_by": "1 hydrogen bond between its H and the face's N and 1 hydrogen bond between its S and the face's H", "shortest_distances_Å": {"its H to the face's N": 1.98, "its S to the face's H": 2.46}, "bader_charge_of_the_bound_molecule_e": -0.04, "binding_energy_eV": {"r²SCAN+rVV10": -0.61, "rev-vdW-DF2": -0.58, "optB88-vdW": -0.67, "HSE06-D3(BJ)": -0.7, "ωB97M-V": -0.57, "spread": "0.13 eV (21%)"}, "vibrations": "calculated", "desorption": {"log10_prefactor_per_second_at_250_C": 16.0, "log10_rate_constant_per_second": {"r²SCAN+rVV10": [9.8, 11.0, 11.8], "rev-vdW-DF2": [10.3, 11.4, 12.1], "optB88-vdW": [9.2, 10.5, 11.3], "HSE06-D3(BJ)": [8.8, 10.2, 11.1], "ωB97M-V": [10.3, 11.4, 12.1], "spread": [1.5, 1.2, 1.0]}}}, "fastest_reaction_by_r²SCAN+rVV10_at_250_C": {"equation": "NH₂* + MeSH → SMe* + NH₃", "sort": "condensation of its S–H with the face's N–H group", "lengths_at_its_top_Å": {"S–H, parting": 2.28, "H–N, forming": 1.03, "Si–S, forming": 2.82}, "desorption_barrier_of_the_by_product_eV": {"r²SCAN+rVV10": 0.56, "rev-vdW-DF2": 0.53, "optB88-vdW": 0.58, "HSE06-D3(BJ)": 0.58, "ωB97M-V": 0.57, "spread": "0.05 eV (9%)"}, "vibrations": "calculated", "log10_prefactor_per_second_at_250_C": 11.8}, "other_reactions": [{"equation": "MeSH → SMe* + H*, by S–H scission, opening one of the face's Si–N bonds", "notes_on_the_results": {"doubts": ["At 250 °C its product mostly falls back."]}}]}}, "inhibitor_layers": {"TiN(100)": {"form": "a layer of CH₃S from MeSH, held by S–Ti bonds (MeSH → CH₃S* + ½ H₂)", "doubts": ["Some of these results are doubtful; see the notes after them."], "molecules_in_the_cell": 11, "molecules_per_nm2": 6.2, "height_Å": 4.0, "bonds_to_the_face": {"S–Ti": {"for_each_molecule": 1.9, "mean_Å": 2.56}}, "share_of_the_face_hidden_from_above": 0.94, "widest_opening_from_above_Å": 0.9, "widest_opening_with_one_missing_Å": 1.4, "energy_of_adding_the_first_eV": {"r²SCAN+rVV10": -1.33, "rev-vdW-DF2": -1.16, "optB88-vdW": -1.25, "spread": "0.17 eV (13%)"}, "loss_by_heat": {"equation": "CH₃S* → CH₃* + S*", "doubts": ["Some of these results are doubtful; see the notes after them."], "vibrations": "calculated and estimated", "log10_rate_of_crossing_its_top_per_molecule_per_second": {"r²SCAN+rVV10": [-4.5, -1.8], "rev-vdW-DF2": [-8.2, -4.3, -1.6], "optB88-vdW": [-7.6, -3.8, -1.2]}, "notes_on_the_results": {"doubts": ["By r²SCAN+rVV10 at 250 °C its product mostly falls back, so its rate of crossing is an upper limit on its decomposing by this path.", "In CH₃S* → CH₃* + S* nothing was followed to the gas. Its products lie where the path ended, which may be far above their lowest places. So the molecule may decompose nearly as fast as it crosses that top."]}}, "loss_by_H₂": {"equation": "CH₃S* + H₂ → MeSH + H*", "doubts": ["Some of these results are doubtful; see the notes after them."], "note": "In r²SCAN+rVV10 its top is crossed far faster than this, and the rate is set by the escape of what leaves.", "reaction_energy_with_the_by_product_adsorbed_eV": {"r²SCAN+rVV10": 0.54, "rev-vdW-DF2": 0.65, "optB88-vdW": 0.6, "spread": "0.11 eV (20%)"}, "reaction_energy_with_the_by_product_in_the_gas_eV": {"r²SCAN+rVV10": 1.5, "rev-vdW-DF2": 1.53, "optB88-vdW": 1.6, "spread": "0.10 eV (7%)"}, "vibrations": "calculated", "log10_rate_per_molecule_per_second": {"r²SCAN+rVV10": [-9.5, -6.2, -3.9], "rev-vdW-DF2": [-9.8, -6.4, -4.2], "optB88-vdW": [-10.6, -7.0, -4.7], "spread": [1.1, 0.8, 0.8]}, "notes_on_the_results": {"doubts": ["The layer is crowded, in that its weakest molecule gains 0.7 eV less than a lone one in r²SCAN+rVV10. Any one molecule's loss can relieve that, so a fast loss may only thin the layer."]}}, "notes_on_the_results": {"doubts": ["The program warned of the cell with 1 molecule (density in vacuum).", "The program warned of the cell with 2 molecules (density in vacuum).", "The program warned of the cell with 4 molecules (density in vacuum).", "The program warned of the cell with 5 molecules (density in vacuum).", "The program warned of the cell with 6 molecules (density in vacuum).", "The program warned of the cell with 7 molecules (density in vacuum).", "The program warned of the cell with 9 molecules (density in vacuum).", "The program warned of the cell with 10 molecules (density in vacuum).", "The program warned of the cell with 11 molecules (density in vacuum).", "The program warned of the cell with 12 molecules (density in vacuum).", "The program warned of the layer with a hole (density in vacuum)."]}}, "Si₃N₄": {"form": "a layer of CH₃S from MeSH, held by S–Si bonds, in place of some of the face's NH₂ (MeSH + NH₂* → CH₃S* + NH₃)", "molecules_in_the_cell": 4, "molecules_per_nm2": 3.4, "height_Å": 2.1, "bonds_to_the_face": {"S–Si": {"for_each_molecule": 1.0, "mean_Å": 2.16}}, "share_of_the_face_hidden_from_above": 0.61, "widest_opening_from_above_Å": 3.7, "face's_protons_left_in_the_cell": {"N–H": 7}, "energy_of_adding_the_first_eV": {"r²SCAN+rVV10": -0.2, "rev-vdW-DF2": -0.24, "optB88-vdW": -0.26, "HSE06-D3(BJ)": -0.36, "ωB97M-V": -0.22, "spread": "0.16 eV (80%)"}, "notes_on_the_results": {"doubts": ["By r²SCAN+rVV10 this form wouldn't be taken up in 100 s at 100 Pa and then stay for a second, between 100 and 300 °C, so the layer may not form."]}}}, "precursor_on_a_full_layer": {"TiN(100)": {"cell": "1.78 nm², with 215 atoms in the slab and its layer, 2×2 k-points and a cutoff of 540 eV", "not_searched": ["No further reaction was searched, since in the learned potential the precursor reacts freely with the face itself."], "whole_molecule": {"held_by": "bonding of its O to the face's Ti", "shortest_distances_Å": {"its O to the face's Ti": 1.75}, "height_of_its_Ru_above_the_undisturbed_layer's_highest_heavy_atom_Å": -0.2, "bader_charge_of_the_bound_molecule_e": -1.25, "binding_energy_eV": {"rev-vdW-DF2": -1.45, "optB88-vdW": -1.79}, "vibrations": "estimated", "desorption": {"log10_prefactor_per_second_at_250_C": 17.8, "log10_rate_constant_per_second": {"rev-vdW-DF2": [0.8, 4.0, 6.2], "optB88-vdW": [-3.2, 0.8, 3.6]}}}, "other_reactions": [{"equation": "RuO₄ → its products* (Ru–O parted)", "doubts": ["Some of these results are doubtful; see the notes after them."], "notes_on_the_results": {"doubts": ["No barrier was found.", "That nothing hinders its way from the gas is the learned potential's finding alone."]}}]}, "Si₃N₄": "It wasn't calculated, since this layer isn't shown to stay at any of these temperatures, by any of the methods."}, "precursor_on_a_layer_with_one_molecule_missing": {"Si₃N₄": "It wasn't calculated, since this layer isn't shown to stay at any of these temperatures, by any of the methods."}, "comparison": {"about": "These are calculated steps on ideal slabs, and no forecast of whether or where a film grows, even where the methods agree. A rule that we built on such steps called 22 of 50 published cases of selective deposition rightly (44%), where always saying “no selectivity” gets 25. What follows comes from the same states as the rates above. The precursor's uptake is how often an empty site gains it for at least a second. Where the bound molecule stays that long, every collision is assumed to count, less any that a calculated saddle before that state turns back. Otherwise it's the collisions times the chance of its likeliest reaction that leaves its central atom there. It has a range where a product can fall back or carry that atom off, or where the whole molecule, if it ignored its neighbours, would fill most sites but leaves within a second, as the further step that uses that state up takes a second or no time. Where r²SCAN+rVV10 has a by-product leave within that second, its calculated exit is the further step, and gives no range. By our own criterion the inhibitor stays where a lone molecule takes the layer's form within 100 s at 100 Pa, and then can't return to the gas within a second. A form that loses an H to a metal, or an acidic one to a bare metallic nitride's N or a metal's adsorbed O (whose hop to the metal is assumed), stays instead unless it's over 0.2 eV uphill in free energy, with that H adsorbed or gone as H₂ at 0.1 Pa, and always where we lack the H's energy. The layer is then taken to be complete, unless heat removes one of its molecules, or takes one over the top of a scission on a metal (other than a β hydrogen's), within a second, which may only thin it, and the precursor then has no rate. Nor has it where a form that wouldn't last crosses such a top, or loses one of two fragments other than H, sooner than it returns to the gas. Otherwise, where no form stays the surface is taken to be clean, though a few molecules may still break there, and where only another form does, whose layer wasn't calculated, the precursor has no rate. A layer is full by our own cut-off on what a further molecule gains, and a missing molecule's site is as it was before the inhibitor came. Further bonds, cross-links and reactions of a molecule's leftover ligands are left out, and only a few sorts of loss were searched. A form that has given off a by-product is assumed not to return, though on a hydroxylated oxide it might, by taking a neighbouring OH's proton.", "the_inhibitor's_fate": {"TiN(100)": {"r²SCAN+rVV10": ["stays", "stays", "stays"], "rev-vdW-DF2": ["stays", "stays but may not fill its layer", "stays but may not fill its layer"], "optB88-vdW": ["stays", "stays", "stays"]}, "Si₃N₄": {"r²SCAN+rVV10": ["reacts too slowly to stay", "reacts too slowly to stay", "reacts too slowly to stay"], "rev-vdW-DF2": ["reacts too slowly to stay", "reacts too slowly to stay", "reacts too slowly to stay"], "optB88-vdW": ["reacts too slowly to stay", "reacts too slowly to stay", "reacts too slowly to stay"], "HSE06-D3(BJ)": ["reacts too slowly to stay", "reacts too slowly to stay", "reacts too slowly to stay"], "ωB97M-V": ["reacts too slowly to stay", "reacts too slowly to stay", "reacts too slowly to stay"]}}, "log10_of_the_precursor's_uptake_on_TiN(100)_over_that_on_Si₃N₄": {"without the inhibitor": {"r²SCAN+rVV10": ["7.5 to 10.4", "6.9 to 9.2", "6.4 to 8.4"], "rev-vdW-DF2": [9.5, 9.0, "7.8 to 10.1"], "optB88-vdW": [7.9, 7.3, "6.7 to 8.4"], "spread": [2.5, 2.1, 1.7]}}, "at_250_C": {"the inhibitor": "By r²SCAN+rVV10, on TiN(100) the inhibitor stays, and on Si₃N₄ it reacts too slowly to stay. On TiN(100) the layer's form lasts only if the H that it loses is carried off.", "without the inhibitor": "By r²SCAN+rVV10, on TiN(100) the precursor binds by 8.8 eV and stays, and is assumed to be taken up at every collision, which is an upper limit, as any barrier on its way in is left out. On TiN(100) its bound state already has a bond far longer than in the gas, and so is partly reacted. On Si₃N₄ the precursor is taken up by reacting (RuO₄ → RuO₄*, with new covalent bonds), at about 10^-5 s⁻¹, or at about 10^-3 s⁻¹ if the product of another path (N–H* + RuO₄ → N–RuO₃(OH)*), which can fall back, is used up at once. Its calculated uptake is at least tenfold faster on TiN(100) by all 3 methods."}}, "run_times": {"about": "Measured hours of all the calculations that this pair draws on, most of which other records share. A card is a GPU.", "programs": ["dft", "dft", "PET-MAD-S 1.6.0", "dft-python", "simple-dftd3 1.7"], "r²SCAN+rVV10": {"core_hours": 1495.29}, "rev-vdW-DF2": {"core_hours": 196.0}, "optB88-vdW": {"core_hours": 191.78}, "HSE06-D3(BJ)": {"core_hours": 11.9, "card_hours": 0.13}, "ωB97M-V": {"core_hours": 23.79, "card_hours": 0.09}, "searches, and other runs": {"core_hours": 594.95, "card_hours": 0.24}}}